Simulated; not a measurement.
{"formula": "BiPdTeO6", "space_group": "P-31c", "property": "Bader charges", "method": {"name": "r²SCAN, with Bader's analysis of the density", "program": "our DFT code", "known_error": "In our tests on over 100 crystals, our DFT code's and VASP's mean charges of an element differed by 0.01 e in the median, and by about 0.3 e at most, in perchlorates, where our DFT code's match a calculation with all the electrons."}, "notes": ["Sites are numbered by element in the order of the structure's list, and are given only where an element's atoms differ by 0.05 e or more.", "A range is over the atoms of one site, which the magnetic order or its distortion makes unlike.", "A Bader charge is not an oxidation state: in a salt it's usually smaller, and in an alloy it also counts how the atoms share the space.", "Our own script averages the atoms' charges, and gives any maximum of the density on a bond between two like atoms of a non-metal or metalloid to those atoms.", "The values leave out spin–orbit coupling.", "The remaining notes are on the crystal's structure and ground state.", "r²SCAN can choose the wrong magnetic order, or give one to a crystal that really has none."], "caution": "The crystal's structure or ground state is in some doubt; see the notes after the results.", "values": {"mean_charges_e": {"Bi": 2.13, "Pd": 1.32, "Te": 3.37, "O": -1.14}, "charges_of_unlike_sites_e": {"O": {"from": -1.16, "to": -1.1}}, "mean_basin_volumes_Å3": {"Bi": 17.9, "Pd": 12.6, "Te": 8.7, "O": 13.6}}, "structure": {"cell": {"a": 5.308, "c": 9.894}, "sites": [["Bi", "2b", 0, 0, 0], ["Pd", "2c", "1/3", "2/3", 0.25], ["Te", "2d", "2/3", "1/3", 0.25], ["O", "12i", 0.0218, 0.3739, 0.6398]], "relaxed_in": "r²SCAN", "starting_structure": "a calculated one from the Alexandria database"}, "ground_state": {"method": "r²SCAN", "program": "our DFT code", "energy_above_hull_meV_per_atom": 7, "magnetic_order": "antiferromagnetic"}, "notes_on_the_results": {"notes": ["The remaining notes are on the crystal's structure and ground state.", "A distortion to a lower symmetry strains the crystal by up to 1.9% and shifts atoms by up to 0.06 Å, which is averaged out in the structure that is given.", "Without a U, the gap in r²SCAN of a compound with moments on an open d shell can be several times too narrow."]}, "run_times": {"this_property": ["Our DFT code, r²SCAN single point with Bader charges (18 atoms, 160 k-points, spin-polarised): 58 s on 16 vCPUs (AMD EPYC)."]}}